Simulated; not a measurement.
{"formula": "Ba2B10O17", "space_group": "P-1", "property": "vacancy", "of": {"defect": "B vacancy", "site": ["B", "2i", 0.247, 0.1071, 0.6979], "charge": 0}, "method": {"name": "r²SCAN supercell, relaxed in a fixed cell", "program": "dft", "known_error": "In 25 pure metals the vacancy's energy was 0.3 eV from the measured one on average and up to 1.1 eV off, and five vacancies other than O's in compounds with a gap were 0.2 to 1.1 eV too low; no alloy or metallic compound was checked, and of magnetic compounds only two oxides, whose O vacancies were 0.3 and 0.9 eV too high."}, "notes": ["It is in a supercell of 116 atoms that repeats every 10.2 Å.", "In the compound the chemical potential of B is at most its element's, and wherever it is lower, the vacancy costs less by as much.", "Only the neutral defect was calculated, though in a crystal with a gap a charged one may cost less.", "An element's sites are numbered in the order in which the structure lists them.", "The remaining notes are on the crystal's structure and ground state.", "The gap in r²SCAN is typically 20 to 30% too narrow, by our tests."], "caution": "Some of these results are doubtful; see the notes after them.", "values": {"formation_energy_with_its_atom_put_in_its_element_eV": 9.43, "the_same_with_no_atom_moved_eV": 11.22, "element_as": "α-rhombohedral B (space group R-3m)", "change_of_net_moment_muB": 1.0}, "structure": {"cell": {"a": 6.732, "b": 9.926, "c": 10.116, "alpha": 76.09, "beta": 82.74, "gamma": 72.88}, "sites": [["Ba", "2i", 0.2279, 0.4775, 0.2097], ["Ba", "2i", 0.2477, 0.0219, 0.278], ["B", "2i", 0.0142, 0.7686, 0.4742], ["B", "2i", 0.1356, 0.2497, 0.9798], ["B", "2i", 0.2164, 0.7069, 0.8839], ["B", "2i", 0.2365, 0.5045, 0.5308], ["B", "2i", 0.247, 0.1071, 0.6979], ["B", "2i", 0.2698, 0.9905, 0.9532], ["B", "2i", 0.2727, 0.7991, 0.6299], ["B", "2i", 0.3008, 0.3894, 0.7828], ["B", "2i", 0.3577, 0.2436, 0.4765], ["B", "2i", 0.5038, 0.729, 0.0108], ["O", "2i", 0.0509, 0.1337, 0.6602], ["O", "2i", 0.0706, 0.6654, 0.9774], ["O", "2i", 0.1343, 0.0976, 0.0087], ["O", "2i", 0.121, 0.6242, 0.4482], ["O", "2i", 0.1603, 0.3117, 0.8327], ["O", "2i", 0.1564, 0.7767, 0.7538], ["O", "2i", 0.1668, 0.2311, 0.4301], ["O", "2i", 0.1674, 0.8293, 0.5153], ["O", "2i", 0.2491, 0.498, 0.6675], ["O", "2i", 0.2949, 0.2629, 0.0552], ["O", "2i", 0.3216, 0.0087, 0.8155], ["O", "2i", 0.3642, 0.8659, 0.0396], ["O", "2i", 0.3462, 0.3953, 0.4693], ["O", "2i", 0.3976, 0.1577, 0.6145], ["O", "2i", 0.4157, 0.6702, 0.9194], ["O", "2i", 0.4742, 0.8022, 0.6258], ["O", "2i", 0.469, 0.374, 0.8519]], "relaxed_in": "r²SCAN", "starting_structure": "a measured one from the Crystallography Open Database"}, "ground_state": {"method": "r²SCAN", "program": "dft", "energy_above_hull_meV_per_atom": 0, "magnetic_order": "none"}, "notes_on_the_results": {"notes": ["Of the sites that DFT relaxed, the cheapest is B5.", "Relaxing moves the nearest atoms: 3 O by between 0.23 Å inwards and 0.31 Å outwards. That counts only the distance from the site, and the whole move is up to 0.72 Å. The distances that shorten by 0.4 Å or more, to under 3.6 Å, are 1 O–O from 2.39 to 1.36 Å, 2 B–O from 2.87 to 2.37 Å, 1 B–O from 3.85 to 3.33 Å, 1 O–O from 3.57 to 3.15 Å, 1 O–O from 3.75 to 3.24 Å and 2 O–O from 4.13 to 3.48 Å.", "The crystal's gap in r²SCAN is 6.47 eV, and the vacancy leaves 1.0 electrons in it, about 1.1 eV above the valence band, and 1.0 empty states in it, about 1.3 eV above the valence band. Further empty levels lie down to about 0.1 eV under the conduction band, and further filled levels lie up to about 0.3 eV above the valence band.", "Many real oxides, nitrides and halides trap a hole on one or two anions beside a cation's vacancy, and a functional without exact exchange tends to spread it. So such a vacancy's empty levels may lie much deeper in the gap, and nothing here shows that it is a shallow acceptor.", "A learned potential (PET-OMat) gave DFT its first guesses, and found no other low minimum by pushing the atoms around this vacancy. From the undistorted crystal, DFT reached the same energy. 14 further starting structures for DFT, on two of the sites, had a new bond between two of the vacancy's anions, or one anion moved into the empty site. Those gave no clearly lower form. Also relaxed: B5 from a starting structure with bonded anions, 0.24 eV higher (its largest move is O's 1.11 Å, its shortest new contact is O–O at 1.33 Å and its highest filled level lies about 0.5 eV above the valence band); B2 from a pushed guess, 0.46 eV higher (its largest move is O's 1.10 Å, its shortest new contact is O–O at 1.46 Å and its highest filled level lies about 0.4 eV above the valence band); B2 from a starting structure with bonded anions, 0.70 eV higher (its largest move is O's 0.74 Å, its shortest new contact is O–O at 1.41 Å and its highest filled level lies about 0.3 eV above the valence band); B5 from a starting structure with an anion in the empty site, 0.70 eV higher; B2 from a starting structure with bonded anions, 0.83 eV higher; B2 from a starting structure with bonded anions, 0.90 eV higher; B2 from a starting structure with bonded anions, 0.95 eV higher; B5 from a starting structure with bonded anions, 1.18 eV higher. Further sites were relaxed only with that potential, which puts B6, B4, B7 and 3 more higher, though it can misrank them, but can't rule out B3 and B8."]}, "run_times": {"this_property": ["The learned potential PET-OMat, relaxations of a supercell with a vacancy (115 atoms, 10 defect positions): 4.6 min on 16 vCPUs (AMD EPYC).", "r²SCAN relaxation in a fixed cell, 37 runs (8 k-points): from 61 s (115 atoms, 8 steps) to 4.2 min (115 atoms, spin-polarised, 14 steps) on 16 vCPUs (AMD EPYC), summing to 68 min.", "r²SCAN single point, 41 runs: from 14 s (58 atoms, 16 k-points) to 2.1 min (115 atoms, 12 k-points, spin-polarised) on 16 vCPUs (AMD EPYC), summing to 40 min.", "Together these used 30 vCPU-hours.", "Its runs, timed or not, include those on the perfect crystal, but not any shared ones behind its element's energy."]}}